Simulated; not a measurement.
{"formula": "YCuTeS", "space_group": "P2_1/c", "property": "point defect", "of": {"defect": "Zr on Y's site"}, "method": {"name": "r²SCAN supercell at one k-point, searched from several starting structures in PBEsol, corrected for its size, and set against HSE06's band edges", "program": "VASP 6.6.1, with our DFT code for the band edges and the permittivity, and pydefect 0.10.1 for the correction"}, "notes": ["Charges from +1 to −1 were calculated, in a supercell of 48 atoms whose images lie 9.7 Å apart. There, at one mean-value k-point, away from Γ, VASP relaxed eleven defect structures with PBEsol, and then, with r²SCAN, the best at each charge that the defect held. A relaxation stops, often at its first step in the second functional, once it is predicted to gain under 4 meV more in the first or 8 meV in the second, and that gain is counted. One that runs out of steps may have up to 50 meV left. The size correction (after Kumagai and Oba) uses a static permittivity of 20 to 37 by axis.", "Where Zr has a partly filled d or f shell, its levels are less sure, since r²SCAN misplaces such a shell.", "Only the nearest neighbours are listed, so longer bonds may be left out.", "The remaining notes are on the crystal's structure and ground state.", "r²SCAN puts Cu's and Ag's filled d levels too high, so such a compound's gap is typically 0.6 to 1.1 eV too narrow, and can close.", "With spin–orbit coupling a gap in r²SCAN is usually too narrow, so it needn't be nearer the real one than the gap without."], "caution": "Some of these results are doubtful; see the notes after them.", "values": {"host_band_gap_eV": 1.13, "stable_charges": [1, 0], "transition_levels": [{"charges": "+1/0", "above_valence_band_eV": 1.0, "below_conduction_band_eV": 0.14}], "formation_energy_with_fermi_level_at_valence_band_top_eV": {"+1": 0.48, "0": 1.47, "-1": 2.8}, "formation_energy_with_fermi_level_in_mid_gap_eV": 1.04, "growth_for_these_energies": {"favours_the_defect": "most", "chemical_potentials_from_elements_at_0_K_eV": {"Zr": -2.98, "Y": -3.91}, "in_equilibrium_with": ["the phases into which the crystal would decompose, in its place", "elemental Cu", "solid Cu₇Te₄ from OQMD", "solid Y₂TeS₂ from the Materials Project", "solid Y₂S₃ (structure by analogy)", "solid Cu₂ZrTe₃ from the Materials Project"]}, "unpaired_electrons": {"+1": 0, "0": 1}}, "structure": {"cell": {"a": 6.309, "b": 7.42, "c": 7.441, "beta": 92.73}, "sites": [["Y", "4e", 0.1377, 0.0227, 0.2699], ["Cu", "4e", 0.4229, 0.6543, 0.4637], ["Te", "4e", 0.3791, 0.1115, 0.7242], ["S", "4e", 0.0774, 0.7322, 0.4993]], "relaxed_in": "r²SCAN", "starting_structure": "a guess, made by putting other elements into another crystal's structure, and relaxing or resizing it with learned potentials"}, "ground_state": {"method": "r²SCAN", "program": "our DFT code", "energy_above_hull_meV_per_atom": 35, "magnetic_order": "none"}, "notes_on_the_results": {"notes": ["Aligned by the mean electrostatic potential, HSE06's valence-band top lies 0.40 eV below r²SCAN's, and its conduction-band bottom 0.03 eV above r²SCAN's, whose gap is 0.71 eV with the supercell's settings. These values leave out spin–orbit coupling, which narrows the ground state's gap by 0.10 eV. Unless it is said below, a deep level stays put while those edges move, so its depth changes by that edge's shift.", "No negative state was found to be stable in the gap (though the crossing (0/−1) lies only 0.19 eV inside the conduction band).", "At a charge of +1, it has 4 S at 2.59 to 2.90 Å, 4 Te at 3.03 to 3.78 Å and 1 Cu at 3.13 Å, where Y had 4 S at 2.78 to 2.88 Å, 4 Te at 3.14 to 3.70 Å and 1 Cu at 3.25 Å. At a charge of 0, with one unpaired electron and 72% of the atoms' spin on one Zr, it has 4 S at 2.66 to 2.87 Å, 4 Te at 3.10 to 3.77 Å and 1 Cu at 3.18 Å, where Y had 4 S at 2.78 to 2.88 Å, 4 Te at 3.14 to 3.70 Å and 1 Cu at 3.25 Å.", "These energies put the crystal 35 meV per atom above its competing phases of other formulas, so it is taken as level with them, which narrows the chemical potentials' range or fixes them."], "on_the_method": {"known_error": "Twenty donors' levels were 0.15 eV from measured ones on average, but the seven deeper than 0.1 eV were 0.4 off and the worst 1.4; formation energies were 0.5 eV off for Schottky and Frenkel pairs, nearly all in halides, and a like calculation of neutral oxygen vacancies was 0.8 eV off."}}, "run_times": {"this_property": ["Our DFT code, r²SCAN single point (16 atoms, 36 k-points): 15 s on 4 vCPUs (Intel Xeon).", "Our DFT code, HSE06 single point with band energies (16 atoms, 54 k-points, bands at 1 k-point): 4.4 min on 16 vCPUs (AMD EPYC).", "Our DFT code, HSE06 single point (16 atoms, 54 k-points): 3.6 min on 16 vCPUs (AMD EPYC).", "Our DFT code, r²SCAN single point with band energies (16 atoms, 54 k-points, bands at 4 k-points): 19 s on 4 vCPUs (Intel Xeon).", "Our DFT code, r²SCAN DFPT Γ-point phonons, permittivity and Born charges with their ground state (16 atoms, 108 k-points, 441-point k-mesh for the density and further k-points of its own for the field's response): 6.4 min on 16 vCPUs (AMD EPYC).", "pydefect, finite-size charge corrections, 14 runs: 2 to 3 s each on 4 vCPUs, summing to 30 s.", "Its runs, timed or not, include those on the perfect crystal, and any on an element, but not those behind its hull of competing phases."]}}